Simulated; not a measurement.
{"formula": "SrAgInF6", "space_group": "P4_2nm", "property": "second-order optical susceptibility", "method": {"name": "r²SCAN perturbation theory to third order, for the electrons at low frequency with the ions held", "program": "The DFT code, with our own scripts for the figures over directions", "known_error": "In our tests on 17 crystals with gaps over 1.5 eV in r²SCAN, a main entry was typically 15% from the one measured with infrared light and at worst 3 times it, in NaNO₂, and small entries were far rougher."}, "notes": ["The response has local fields but no excitons, and keeps r²SCAN's own gap, which is about 2.6 eV on its k-mesh, though a mesh can miss the band edges.", "d is half of χ⁽²⁾, in Voigt's notation with x, y and z along a, b and c. Symmetry, and Kleinman's at low frequency, gives the entries that aren't listed, and all change sign in the inverted crystal.", "A powder's d is Kurtz and Perry's root mean square over orientations, which ignores phase matching. The largest d is a size, without its sign.", "Miller's ratio is the powder's d over the cube of the mean linear susceptibility.", "The remaining notes are on the crystal's structure and ground state.", "r²SCAN puts Cu's and Ag's filled d levels too high, so such a compound's gap is typically 1 to 2 eV too narrow, and can close."], "structure": {"cell": {"a": 5.316, "c": 10.843}, "sites": [["Ag", "2a", 0, 0, 0], ["Sr", "2a", 0, 0, 0.3296], ["In", "2a", 0, 0, 0.6644], ["F", "4c", 0.1816, 0.1816, 0.518], ["F", "4c", 0.1846, 0.1846, 0.8078], ["F", "4c", 0.2235, 0.2235, 0.1696]], "relaxed_in": "r²SCAN", "starting_structure": "a calculated one from the Alexandria database"}, "values": {"powder_d_pm_per_V": 0.64, "largest_d_with_pump_and_harmonic_polarised_alike_pm_per_V": 0.75, "light_polarised_for_that_d": "at θ = 54° from z, at any φ", "d_pm_per_V": {"d31": -0.66, "d33": 0.08}, "refractive_indices_for_light_polarised": {"across c": 1.491, "along c": 1.52}, "miller_ratio_pm_per_V": 0.327}, "ground_state": {"method": "r²SCAN", "program": "dft", "energy_above_hull_meV_per_atom": 66, "magnetic_order": "none"}, "run_times": {"this_property": ["r²SCAN DFPT Raman tensors and χ⁽²⁾ with their ground state (18 atoms, 75 k-points, further k-points of its own for the field's response): 2.0 min on 16 vCPUs (AMD EPYC)."]}}